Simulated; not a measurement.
{"formula": "V2NiB2", "space_group": "P4/mbm", "property": "relaxed structure and formation energy", "method": {"name": "r²SCAN", "program": "dft", "known_error": "On alloys and other crystals with few anions or none in our tests, it missed measured formation enthalpies by 0.05 eV per atom and volumes by 1.5% on average. Its competing phases and elements may have used any of our builds. Put on one zero, their energies agreed within 0.13 meV per atom in nine of ten, but about one magnetic run in fifty ended in another state."}, "notes": ["A learned potential took the relaxation's first steps, and DFT finished it. No distortion of lower symmetry was looked for, except any that an order of spins or orbitals brings, so the crystal may be unstable against one.", "The hull is built from a list of measured and predicted phases of these elements, in the same method. Most of those were relaxed by a learned potential and then loosely by DFT, which in a few left the potential's cell as it was.", "In our tests the cohesive energies of 22 transition metals missed by 0.4 eV per atom on average, and a compound carries its elements' errors in proportion.", "The states at the Fermi level are averaged over about 0.1 eV.", "The formation energy is relative to bcc V, ferromagnetic fcc Ni and α-rhombohedral B.", "Our list of phases has no other structure of this formula, so none was compared."], "values": {"formation_energy_eV_per_atom": -0.651, "energy_above_hull_meV_per_atom": 87, "cohesive_energy_eV_per_atom": 5.93, "band_gap_eV": 0.0, "states_at_fermi_level_per_eV_per_atom": 0.71, "unenhanced_sommerfeld_coefficient_mJ_per_K2_per_mol_of_atoms": 1.68, "density_g_per_cm3": 6.53, "volume_Å3_per_atom": 9.26, "magnetic_order": "none", "dimensions_of_bonding": 3, "is_polar": false, "nearest_neighbours_Å": {"B–B": 1.76, "Ni–B": 2.19, "V–B": 2.24}, "neighbours": {"V": "6 B (2 at 2.24 and 4 at 2.25 Å), 4 Ni at 2.54 Å and 7 V (1 at 2.72, 4 at 2.83 and 2 at 3.13 Å)", "Ni": "4 B at 2.19 Å and 8 V at 2.54 Å", "B": "1 B at 1.76 Å, 2 Ni at 2.19 Å and 6 V (2 at 2.24 and 4 at 2.25 Å)"}, "shortest_distances_of_other_pairs_Å": {"Ni–Ni": 3.13}, "lowest_mixture_of_other_formulas": [{"formula": "VB", "space_group": "Cmcm", "share_of_atoms": 0.717, "formation_energy_eV_per_atom": -0.917, "structure_is_from": "the Materials Project"}, {"formula": "V3Ni20B6", "space_group": "Fm-3m", "share_of_atoms": 0.2, "formation_energy_eV_per_atom": -0.308, "structure_is_from": "the Materials Project"}, {"formula": "VNi3", "space_group": "I4/mmm", "share_of_atoms": 0.083, "formation_energy_eV_per_atom": -0.223, "structure_is_from": "the Materials Project"}], "energy_above_that_mixture_meV_per_atom": 87}, "structure": {"cell": {"a": 5.438, "c": 3.131}, "sites": [["V", "4g", 0.1769, 0.6769, 0], ["Ni", "2b", 0, 0, 0.5], ["B", "4h", 0.3858, 0.8858, 0.5]], "relaxed_in": "r²SCAN", "before_relaxation": {"source": "a calculated one from the Alexandria database", "space_group": "P4/mbm", "cell": {"a": 5.475, "c": 3.15}, "sites": [["V", "4g", 0.1767, 0.6767, 0], ["Ni", "2b", 0, 0, 0.5], ["B", "4h", 0.3864, 0.8864, 0.5]]}}, "notes_on_the_results": {"notes": ["No lower state came from starting with parallel or opposed spins. The first, coarse run had moments, which died in the relaxation."]}, "run_times": {"relaxation_and_ground_state": ["The learned potential PET-OMat, first guess at the structure, which DFT may not use (10 atoms): 9 s on 4 vCPUs (AMD EPYC).", "r²SCAN single point, 11 runs: from 7 s (10 atoms, 350 k-points, light settings) to 26 s (20 atoms, 192 k-points, spin-polarised, light settings) on 4 vCPUs (Intel Xeon), summing to 2.9 min.", "r²SCAN single point (20 atoms, 192 k-points, spin-polarised, light settings): 15 s on 16 vCPUs (Intel Xeon).", "r²SCAN relaxation, 2 runs (10 atoms, 384 k-points, spin-polarised, 7 steps): 16 to 26 s each on 16 vCPUs (Intel Xeon).", "r²SCAN single point with band energies (10 atoms, 450 k-points, bands at 229 k-points): 6 s on 16 vCPUs (Intel Xeon).", "Together these used 29 vCPU-minutes."]}}